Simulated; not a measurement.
{"formula": "CdZnSe2", "space_group": "P-4m2", "property": "surface energy and band edges", "of": {"face": "(1 0 0)", "terminations": ["ZnSe, with CdSe at 2.06 Å beneath it as cut", "CdSe, with ZnSe at 2.06 Å beneath it as cut"]}, "method": {"name": "r²SCAN+rVV10 on a slab, with HSE06 for the band edges that are marked so", "program": "dft", "known_error": "In our tests on ten faces, ionisation energies were on average 0.4 eV off in HSE06 and 0.8 in r²SCAN, and up to 1.1 and 1.7 too low (MgO), and seven faces' affinities 0.3 and 0.4 eV off on average, and up to 0.9 and 1.2; the surface energy is untested."}, "notes": ["The cut breaks 4.1 Cd–Se (2.63 Å) and 4.1 Zn–Se (2.46 Å) bonds per nm², for the two new faces together.", "The slab's two sides differ, so its energy and stress are their means, and any pair of numbers is in the order of the terminations.", "The slab is bare and stoichiometric. A learned potential (PET-OMat) chose its cut and starting positions, from which r²SCAN+rVV10 relaxed it, with its middle held. A reconstruction may have been missed.", "The remaining notes are on the crystal's structure and ground state.", "The gap in r²SCAN+rVV10 is typically 20 to 30% too narrow, by our tests."], "values": {"mean_surface_energy_J_per_m2": 0.5, "ionisation_energy_eV": [5.95, 5.83], "electron_affinity_eV": [4.66, 4.53], "ionisation_energy_hse06_eV": [6.26, 6.13], "electron_affinity_hse06_eV": [4.42, 4.29], "mean_tensile_surface_stress_averaged_over_directions_N_per_m": 0.4, "outer_atoms_move_out_from_slab_middle_A": [{"Zn": -0.52, "Se": 0.23}, {"Cd": -0.49, "Se": 0.14}]}, "structure": {"cell": {"a": 4.125, "c": 5.937}, "sites": [["Cd", "1a", 0, 0, 0], ["Zn", "1c", 0.5, 0.5, 0.5], ["Se", "2g", 0, 0.5, 0.2739]], "relaxed_in": "r²SCAN+rVV10", "starting_structure": "a calculated one from the Materials Project", "slab": {"atoms": 24, "thickness_A": 24.8, "surface_cell": {"a": 4.13, "b": 5.94, "gamma": 90.0}}}, "ground_state": {"method": "r²SCAN+rVV10", "program": "dft", "energy_above_hull_meV_per_atom": 14, "magnetic_order": "none"}, "notes_on_the_results": {"notes": ["The remaining notes are on the crystal's structure and ground state.", "Another structure of this formula, one built by analogy in space group I-42d, lies 10 meV per atom below the crystal."]}, "run_times": {"this_property": ["The learned potential PET-OMat, first guess at the structure, which DFT may not use (4 atoms): 8 s on 4 vCPUs (AMD EPYC).", "The learned potential PET-OMat, screening and relaxations of candidate slabs, 3 runs (at most 128 atoms): from 21 s (1 face) to 94 s (12 faces) on 16 vCPUs, summing to 2.5 min.", "r²SCAN+rVV10 relaxation in a fixed cell, 8 runs (cell with vacuum): from 50 s (16 atoms, 12 k-points, 3 steps) to 6.5 min (40 atoms, 6 k-points, 4 steps) on 16 vCPUs, summing to 19 min.", "r²SCAN+rVV10 single point, 6 runs (cell with vacuum): from 58 s (24 atoms, 20 k-points) to 2.1 min (40 atoms, 12 k-points) on 16 vCPUs (Intel Xeon), summing to 8.4 min.", "r²SCAN+rVV10 single point, 10 runs: from 14 s (4 atoms, 120 k-points) to 2.5 min (28 atoms, 6 k-points, cell with vacuum) on 4 vCPUs (Intel Xeon), summing to 12 min.", "r²SCAN+rVV10 single point with band energies, 4 runs (cell with vacuum): from 2.4 min (32 atoms, 16 k-points, bands at 17 k-points) to 9.0 min (40 atoms, 12 k-points, bands at 22 k-points) on 16 vCPUs, summing to 17 min.", "r²SCAN+rVV10 single point with band energies, 2 runs (4 atoms, bands at 1 k-point): 11 s (64 k-points) and 22 s (245 k-points) on 4 vCPUs (Intel Xeon).", "HSE06 single point, 5 runs: from 55 s (4 atoms, 245 k-points) to 19 min (28 atoms, 6 k-points, cell with vacuum) on 16 vCPUs, summing to 33 min.", "Together these used 22 vCPU-hours.", "These runs were for 4 cuts of its faces together."]}}